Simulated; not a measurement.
{"series": "Hf(N(CH3)2)2(Cp)* (Cp is cyclopentadienyl, C5H5), on the clean faces of conductors", "what_changes": "the face", "about": "These values are gathered from the members' own records, and the series may have further members that aren't given here. A pair of members is compared in the methods that have both. The methods disagree on it if two put it in opposite orders, each by more than any stated margin, and it's otherwise too close to tell if one is within that margin. Signs are counted likewise. A percentage is null where the mean size is within the margin. Agreement between methods doesn't show that they're right.", "quantities": [{"quantity": "the energy of Hf(solid) + 9 CH4(g) + 2 NH3(g) → Hf(N(CH3)2)2(Cp)* + 12.5 H2(g), in eV", "methods_and_checks": ["Plane-wave PAW DFT. rev-vdW-DF2 made the structures and vibrations, from starts that learned potentials proposed, and r²SCAN+rVV10, optB88-vdW and RPBE are single points on those structures. optB88-vdW is close kin to rev-vdW-DF2, so their agreement shows little, and RPBE has no dispersion, so it binds large fragments too weakly. A star marks what is adsorbed. Each fragment is alone in its cell on a clean face, where a film that grows is crowded and rough. Energies are electronic, with no zero-point energy unless they say so. Against 9 binding energies of H, O and small molecules on Ru, Rh and Ir, derived from measurements, the mean absolute error was 0.33 eV (29% of the mean size) in rev-vdW-DF2, 0.49 (43%) in r²SCAN+rVV10, 0.33 (29%) in optB88-vdW and 0.29 (25%) in RPBE. In rev-vdW-DF2, all of them were too strong. RPBE's error is mostly that of NH₃ and two alkanes, which it binds too weakly or not at all. In rev-vdW-DF2, 7 differences between them of over 0.2 eV (0.61 on average) were 25% off, and 100% had the right sign. So rev-vdW-DF2 missed our pass mark (0.2 eV and 25%, with differences under 50% off and 85% right in sign). Trends between faces are barely tested. No measured case had a halogen, a precursor or a large ligand, or was on Mo or a compound. In all 26 whole reactions that were checked against tabulated enthalpies (of metal halides, carbonyls and RuO₄), all four methods put the way from the gaseous precursor to the film too far uphill, by a mean 1.6 to 1.9 eV a molecule (47% to 57% of the mean size). Their spread doesn't show this error, and how it's shared among the steps is unknown."], "members": [{"member": "HfN(100)", "rev-vdW-DF2": 5.18, "r²SCAN+rVV10": 5.76, "optB88-vdW": 4.72, "RPBE": 9.22}, {"member": "HfSi(210)", "rev-vdW-DF2": 4.94, "r²SCAN+rVV10": 5.77, "optB88-vdW": 4.68, "RPBE": 8.86}], "agreement": {"margin": 0.05, "all methods but RPBE": {"on_each_member's_sign": {"agree": 2, "disagree": 0}, "on_each_pair's_order": {"agree": 0, "disagree": 0, "too_close_to_tell": 1}}, "all methods": {"on_each_member's_sign": {"agree": 2, "disagree": 0}, "on_each_pair's_order": {"agree": 0, "disagree": 0, "too_close_to_tell": 1}}, "r²SCAN+rVV10 against rev-vdW-DF2": {"on_each_member's_sign": {"agree": 2, "disagree": 0}, "on_each_pair's_order": {"agree": 0, "disagree": 0, "too_close_to_tell": 1}, "mean_difference": 0.705, "mean_absolute_difference_as_percent_of_the_mean_size": 13.9, "mean_absolute_difference_in_changes_between_members_as_percent_of_their_mean_size": 104.2}, "optB88-vdW against rev-vdW-DF2": {"on_each_member's_sign": {"agree": 2, "disagree": 0}, "on_each_pair's_order": {"agree": 0, "disagree": 0, "too_close_to_tell": 1}, "mean_difference": -0.36, "mean_absolute_difference_as_percent_of_the_mean_size": 7.1, "mean_absolute_difference_in_changes_between_members_as_percent_of_their_mean_size": 83.3}, "RPBE against rev-vdW-DF2": {"on_each_member's_sign": {"agree": 2, "disagree": 0}, "on_each_pair's_order": {"agree": 1, "disagree": 0}, "mean_difference": 3.98, "mean_absolute_difference_as_percent_of_the_mean_size": 78.7, "mean_absolute_difference_in_changes_between_members_as_percent_of_their_mean_size": 50.0}}}]}